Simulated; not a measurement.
{"material": "amorphous SiO₂/largely crystalline HfO₂ with an oxide layer of 75% Pa and 25% Eu", "family": "dipole layers between amorphous silica and largely crystalline hafnia", "design": {"dopant": "Pa", "codopant": "Eu", "share": 25}, "added_cations_1e14_per_cm2": {"Eu": 1.81, "Pa": 5.44}, "method": "Learned potentials made this structure. NEP89 quenched the two films, and PET-MAD relaxed them, and then, with every mass set to 25 u, melted the middle of the stack at 5000 K, held it at 3200 K for 4.5 ps, cooled it to 1400 K in 9 ps and then to 100 K, and relaxed it. r²SCAN in VASP at 420 eV (PAW, Γ point, dipole correction) then relaxed it for up to 12 steps, towards 0.12 eV/Å. Atoms tagged 0 stayed where the potentials put them, and those tagged 2 moved as one body. A threshold shift is the vacuum step of a blank, which is the same stack with a layer of HfO₂, less this stack's. The learned potential is poor for open 4f shells, so it melted Y in place of Eu, and only the DFT relaxation tells the two apart. There Eu is trivalent, with its 4f electrons held in the core, so their levels are left out of the gap. Our DFT code has no PAW file of Eu, Gd or Yb with 4f in the core, so VASP calculated these cells. The undoped ones are our DFT code's.", "check_against_measurements": "This method missed its check: for six elements, differences between mean shifts were 0.32 V off, where 0.25 was allowed and predicting no change gives 0.44. That supports a large change's direction, and not its size. The other quantities are unchecked. No measured shift was compared for Eu. No measured shift was compared for Pa.", "limits": "There is no silicon channel, gate metal or fixed charge, and the layer was put at the interface by hand. The potentials have no explicit long-range electrostatics. PET-MAD's energies favour large dipoles more than r²SCAN's do, so it probably exaggerates differences between layers. The slab's free faces can set its gap. The melt's height is fixed by an assumed volume for each oxide, which the added thickness mostly repeats.", "note": "This is one small glass. Its step scatters from glass to glass by 0.6 to 1.2 V, depending on the layer, so only the mean of many is a prediction. A state's shares are of its weight inside VASP's PAW spheres, and another division would give other shares.", "zero_of_the_shifts": "The blank only adds HfO₂ to HfO₂, which should shift nothing, yet its vacuum step lies 0.26 ± 0.05 V from that of the stack with no layer, for an unknown cause. So the zero of these shifts is unsure by about that much, and those from the blank were mostly more negative than the measured ones.", "threshold_shift_of_all_cells_V": {"mean": -0.34, "standard_error": 0.055, "cells": 128, "mean_from_the_stack_with_no_layer": -0.075}, "r2SCAN": {"vacuum_step_hafnia_less_silica_eV": -1.641, "slab_gap_eV": 2.957, "highest_filled_state_shares": {"O": 0.91, "Si": 0.0, "Hf": 0.06, "Pa": 0.02, "Eu": 0.01}, "lowest_empty_state_shares": {"O": 0.03, "Si": 0.0, "Hf": 0.0, "Pa": 0.97, "Eu": 0.0}, "threshold_shift_V": 0.845, "largest_force_left_eV_per_angstrom": 0.489, "dopants": {"Eu": {"effective_coordination_number": 5.13, "oxygen_bond_angstrom": 2.301, "share_of_its_oxygens_on_Si": 0.55, "share_of_its_oxygens_on_Hf": 0.55}, "Pa": {"effective_coordination_number": 5.89, "oxygen_bond_angstrom": 2.202, "share_of_its_oxygens_on_Si": 0.46, "share_of_its_oxygens_on_Hf": 0.43}}, "Si_O_Si_bridges": 38, "oxygens_on_one_Si": 20, "O_O_bonds": 0}, "structure_from_the_learned_potentials": {"cell_angstrom": [10.5, 10.5, 29.0], "elements": "O Si O O Si O O O Si O O O Si Si O O Si O O Si Si Si O O O O O O O Si Si O O Si O Si Si O Si O O O O O O O Si O O Si O Si O Si O Si O O O Si O O O Si O O Si Si O O O O O O Hf O O Hf O Hf O Hf O O Hf O O O O O O Hf O O Hf Hf O O Hf O Hf O O O O O O Hf Hf Hf O Hf O Hf Hf O Hf O O O O Hf O O O Hf Hf O O Hf O O O Hf O O Hf O O O Hf O O O O Pa Pa O O Pa O Pa Pa O Pa O O Eu O O O O O O O O O O Eu O", "tags": "11101001111001111000000001101101110011010000100011111010011010010000101122212222121121212211212111112211211111222112112211221221122212111222122111111111111111111111111111", "positions_angstrom": [[10.073, 6.594, 12.598], [7.266, 8.254, 15.331], [5.916, 6.072, 8.946], [5.727, 4.44, 7.099], [6.012, 7.84, 10.813], [9.86, 3.636, 5.7], [4.069, 10.345, 7.438], [7.475, 7.786, 10.135], [7.59, 4.185, 14.618], [6.81, 3.79, 9.391], [5.602, 6.661, 11.858], [3.89, 1.062, 5.096], [5.192, 7.603, 5.884], [4.04, 1.445, 14.071], [0.688, 5.808, 10.243], [3.093, 6.051, 9.112], [1.548, 6.624, 9.131], [2.062, 2.992, 5.448], [9.553, 6.292, 5.858], [6.739, 4.906, 8.257], [4.602, 10.347, 5.893], [10.162, 10.208, 6.325], [0.714, 2.523, 7.636], [4.682, 3.587, 5.011], [3.867, 2.398, 7.354], [5.686, 8.218, 14.833], [4.225, 0.998, 12.489], [0.279, 1.008, 5.528], [8.712, 2.065, 8.738], [8.469, 8.621, 9.167], [3.622, 2.554, 5.734], [10.379, 9.158, 12.819], [3.956, 3.367, 11.458], [8.438, 3.154, 11.947], [6.201, 0.14, 6.06], [4.479, 6.776, 8.727], [9.791, 7.857, 13.632], [0.479, 1.223, 10.042], [4.22, 1.172, 8.38], [3.427, 1.183, 9.813], [7.399, 4.626, 5.123], [4.439, 8.884, 5.186], [8.222, 4.952, 7.57], [5.248, 6.187, 5.089], [5.876, 1.418, 8.87], [1.017, 6.368, 7.565], [5.783, 4.693, 5.507], [9.318, 7.638, 8.193], [1.465, 8.194, 9.552], [10.498, 5.344, 11.638], [5.871, 9.165, 11.773], [3.38, 1.879, 11.346], [4.649, 2.899, 14.412], [8.778, 4.847, 6.024], [7.558, 2.126, 11.046], [7.301, 9.563, 6.563], [8.658, 9.953, 5.784], [5.93, 1.839, 17.384], [3.648, 6.112, 13.683], [10.303, 7.266, 6.949], [1.878, 1.658, 11.992], [10.142, 0.188, 7.88], [4.367, 7.405, 7.254], [7.222, 2.22, 9.432], [7.586, 9.566, 8.166], [0.325, 8.695, 6.295], [10.347, 1.604, 8.647], [0.586, 2.57, 6.02], [9.233, 4.374, 11.215], [6.732, 8.081, 6.161], [9.44, 9.408, 10.18], [4.756, 8.01, 9.768], [8.815, 9.396, 21.974], [5.315, 6.674, 22.173], [1.816, 8.148, 23.559], [7.023, 0.157, 20.166], [3.557, 1.752, 23.983], [0.062, 0.311, 22.453], [5.308, 4.144, 21.977], [0.062, 5.56, 22.46], [5.242, 9.75, 18.323], [5.318, 8.147, 23.564], [7.346, 7.188, 16.563], [8.196, 7.887, 14.017], [7.063, 0.31, 22.46], [3.556, 5.399, 20.343], [7.061, 1.749, 23.988], [1.27, 5.189, 19.302], [0.065, 9.443, 23.926], [1.813, 6.673, 22.171], [4.021, 2.925, 19.435], [8.518, 3.661, 19.757], [1.812, 1.424, 22.167], [9.07, 8.001, 18.412], [8.809, 2.896, 23.564], [0.04, 8.396, 17.065], [3.806, 0.183, 20.354], [9.778, 10.415, 17.799], [1.158, 1.093, 17.223], [1.224, 4.38, 15.218], [1.81, 2.896, 23.56], [7.068, 9.443, 23.936], [5.346, 6.763, 19.07], [1.529, 9.688, 16.62], [3.565, 7.004, 23.983], [8.986, 4.738, 15.187], [1.064, 6.424, 17.047], [5.327, 4.566, 19.745], [5.342, 1.357, 19.229], [5.446, 3.625, 16.333], [0.062, 1.749, 23.984], [3.563, 5.56, 22.458], [8.814, 6.674, 22.172], [1.919, 9.793, 19.953], [1.759, 3.314, 19.78], [8.812, 1.427, 22.171], [2.582, 6.676, 18.915], [1.227, 8.27, 18.821], [3.567, 9.446, 23.935], [0.066, 7.001, 23.987], [6.215, 4.997, 14.914], [8.725, 9.533, 19.708], [5.32, 9.394, 21.978], [5.313, 1.423, 22.174], [1.39, 3.162, 17.707], [8.816, 8.147, 23.561], [7.062, 5.559, 22.461], [1.614, 1.153, 19.175], [7.666, 9.718, 15.876], [3.562, 0.31, 22.457], [7.053, 4.192, 23.938], [1.819, 9.395, 21.974], [10.368, 3.068, 20.238], [5.309, 2.898, 23.563], [10.395, 1.945, 15.748], [10.473, 10.215, 20.456], [5.3, 8.627, 19.973], [8.804, 4.146, 21.98], [7.067, 7.0, 23.989], [1.81, 4.145, 21.977], [7.384, 6.614, 18.46], [0.055, 4.192, 23.934], [3.558, 4.195, 23.935], [3.452, 7.502, 17.19], [9.436, 2.321, 12.908], [10.29, 4.346, 16.939], [0.881, 2.669, 13.737], [2.978, 8.452, 14.75], [8.959, 2.813, 17.916], [2.591, 6.196, 15.436], [7.404, 3.962, 12.973], [3.896, 9.542, 16.513], [0.86, 9.732, 10.981], [0.024, 7.732, 15.097], [4.374, 8.622, 13.139], [8.984, 5.271, 18.52], [3.279, 0.866, 17.169], [8.168, 1.185, 16.556], [7.273, 2.801, 15.392], [1.001, 4.408, 12.506], [7.18, 5.302, 20.354], [4.721, 0.142, 14.763], [6.659, 2.79, 19.903], [3.319, 8.15, 20.109], [3.752, 4.789, 16.472], [2.695, 9.091, 11.96], [7.267, 8.068, 20.0], [2.474, 1.485, 14.594], [5.082, 4.679, 12.768], [6.236, 4.661, 17.888]]}, "structure_after_r2SCAN": {"cell_angstrom": [10.5, 10.5, 29.0], "elements": "O Si O O Si O O O Si O O O Si Si O O Si O O Si Si Si O O O O O O O Si Si O O Si O Si Si O Si O O O O O O O Si O O Si O Si O Si O Si O O O Si O O O Si O O Si Si O O O O O O Hf O O Hf O Hf O Hf O O Hf O O O O O O Hf O O Hf Hf O O Hf O Hf O O O O O O Hf Hf Hf O Hf O Hf Hf O Hf O O O O Hf O O O Hf Hf O O Hf O O O Hf O O Hf O O O Hf O O O O Pa Pa O O Pa O Pa Pa O Pa O O Eu O O O O O O O O O O Eu O", "tags": "11101001111001111000000001101101110011010000100011111010011010010000101122212222121121212211212111112211211111222112112211221221122212111222122111111111111111111111111111", "positions_angstrom": [[10.086, 6.362, 12.509], [7.295, 7.869, 15.203], [5.936, 6.095, 8.92], [5.727, 4.44, 7.099], [6.079, 7.757, 10.788], [9.86, 3.636, 5.7], [4.069, 10.345, 7.438], [7.528, 7.782, 10.115], [7.853, 3.893, 14.519], [6.802, 3.78, 9.403], [5.731, 6.468, 11.716], [3.89, 1.062, 5.096], [5.192, 7.603, 5.884], [4.099, 1.031, 14.0], [0.727, 5.7, 10.168], [3.109, 6.033, 9.107], [1.561, 6.594, 9.112], [2.062, 2.992, 5.448], [9.553, 6.292, 5.858], [6.739, 4.906, 8.257], [4.602, 10.347, 5.893], [10.162, 10.208, 6.325], [0.714, 2.523, 7.636], [4.682, 3.587, 5.011], [3.867, 2.398, 7.354], [5.702, 7.718, 14.748], [4.289, 0.855, 12.379], [0.279, 1.008, 5.528], [8.707, 2.075, 8.668], [8.496, 8.641, 9.152], [3.622, 2.554, 5.734], [10.362, 8.945, 12.728], [3.96, 3.244, 11.396], [8.606, 2.921, 11.816], [6.201, 0.14, 6.06], [4.479, 6.776, 8.727], [9.832, 7.623, 13.54], [0.458, 1.216, 10.048], [4.22, 1.172, 8.38], [3.408, 1.099, 9.781], [7.399, 4.626, 5.123], [4.439, 8.884, 5.186], [8.222, 4.952, 7.57], [5.248, 6.187, 5.089], [5.86, 1.418, 8.85], [1.017, 6.368, 7.565], [5.783, 4.693, 5.507], [9.318, 7.638, 8.193], [1.447, 8.147, 9.58], [10.555, 5.156, 11.527], [5.853, 8.958, 11.875], [3.422, 1.747, 11.309], [4.852, 2.376, 14.451], [8.778, 4.847, 6.024], [7.589, 1.99, 10.965], [7.301, 9.563, 6.563], [8.658, 9.953, 5.784], [6.305, 1.381, 17.227], [3.839, 5.826, 13.473], [10.303, 7.266, 6.949], [1.938, 1.457, 11.976], [10.142, 0.188, 7.88], [4.367, 7.405, 7.254], [7.224, 2.199, 9.374], [7.586, 9.566, 8.166], [0.325, 8.695, 6.295], [10.347, 1.604, 8.647], [0.586, 2.57, 6.02], [9.358, 4.138, 11.035], [6.732, 8.081, 6.161], [9.479, 9.414, 10.162], [4.772, 7.98, 9.801], [9.107, 8.979, 21.662], [5.608, 6.257, 21.862], [2.108, 7.731, 23.247], [7.391, -0.243, 19.934], [3.85, 1.335, 23.671], [0.354, -0.106, 22.141], [5.601, 3.727, 21.665], [0.354, 5.143, 22.148], [5.612, 9.283, 18.213], [5.61, 7.73, 23.252], [7.482, 6.771, 16.38], [8.232, 7.612, 13.889], [7.356, -0.107, 22.148], [3.827, 5.017, 20.057], [7.354, 1.332, 23.676], [1.51, 4.62, 18.949], [0.358, 9.026, 23.614], [2.106, 6.256, 21.86], [4.34, 2.498, 19.168], [8.762, 3.231, 19.518], [2.104, 1.007, 21.855], [9.261, 7.812, 18.022], [9.102, 2.479, 23.252], [0.414, 8.067, 16.918], [4.046, -0.204, 20.076], [10.428, 10.06, 16.932], [1.703, 0.742, 16.773], [1.575, 4.105, 15.072], [2.102, 2.478, 23.249], [7.361, 9.026, 23.625], [5.711, 6.282, 18.848], [2.202, 9.161, 17.164], [3.857, 6.586, 23.671], [9.287, 4.4, 15.05], [1.369, 6.071, 16.837], [5.596, 4.137, 19.476], [5.637, 0.913, 19.046], [5.753, 3.112, 16.207], [0.354, 1.332, 23.672], [3.856, 5.143, 22.146], [9.107, 6.257, 21.86], [2.174, 9.367, 19.53], [2.02, 2.748, 19.509], [9.104, 1.01, 21.859], [2.683, 6.236, 18.733], [1.226, 7.629, 18.908], [3.86, 9.029, 23.623], [0.359, 6.584, 23.676], [6.42, 4.606, 14.833], [8.95, 9.035, 19.596], [5.613, 8.977, 21.666], [5.606, 1.006, 21.862], [1.714, 2.693, 17.415], [9.109, 7.73, 23.249], [7.355, 5.142, 22.15], [1.959, 0.757, 18.797], [7.437, 9.367, 15.779], [3.855, -0.107, 22.145], [7.345, 3.775, 23.626], [2.112, 8.978, 21.662], [10.633, 2.599, 19.948], [5.602, 2.481, 23.251], [10.66, 1.802, 15.493], [10.741, 9.878, 20.081], [5.556, 8.056, 19.776], [9.096, 3.729, 21.668], [7.359, 6.583, 23.677], [2.102, 3.728, 21.666], [7.689, 6.183, 18.245], [0.347, 3.775, 23.622], [3.851, 3.778, 23.623], [3.805, 6.953, 17.119], [9.604, 2.048, 12.733], [10.626, 3.999, 16.856], [0.992, 2.533, 13.646], [3.086, 7.952, 14.81], [9.248, 2.465, 17.682], [3.065, 5.729, 15.406], [7.66, 3.774, 12.873], [4.384, 9.049, 16.427], [0.874, 9.704, 10.991], [0.071, 7.57, 15.0], [4.302, 8.202, 13.036], [9.319, 4.921, 18.361], [3.813, 0.473, 16.824], [8.484, 0.771, 16.296], [7.569, 2.441, 15.18], [1.064, 4.227, 12.389], [7.463, 4.862, 20.098], [4.65, -0.446, 14.442], [6.938, 2.352, 19.704], [3.587, 7.752, 19.77], [4.084, 4.263, 16.466], [2.614, 8.966, 11.993], [7.579, 7.573, 19.842], [2.545, 1.127, 14.603], [5.364, 4.45, 12.572], [6.636, 4.2, 17.695]]}, "run_times": ["melt and quench of 2 cells with the learned potential PET-MAD, 64 runs (170 atoms): 2,748 to 5,863 s each on 4 vCPUs (AMD EPYC, Intel Xeon).", "r²SCAN relaxation in VASP, 128 runs (170 atoms): 1,240 to 6,112 s each on 16 vCPUs (AMD EPYC, Intel Xeon).", "HSE06 single point in VASP, 4 runs (170 atoms): 1,778 to 3,280 s each on 16 vCPUs (AMD EPYC)."]}